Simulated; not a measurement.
{"formula": "K5Eu2Si4O13F", "space_group": "P2_1/m", "property": "band gap", "method": {"name": "HSE06, without phonons or spin–orbit coupling", "program": "dft", "known_error": "We have no test on trivalent europium, whose empty 4f level may set the gap, and in our tests on three chalcogenides of divalent europium, whose gaps start from 4f levels, HSE06 was 1 to 1.5 eV narrower than the measured gap."}, "notes": ["HSE06's band edges were sought on its k-mesh, at points where the ground state's bands lie at or near their edges, and where its own levels pointed to a narrower gap. So a place that symmetry doesn't fix is usually taken from those bands, and is only rough.", "HSE06 with spin–orbit coupling isn't set up here for magnets.", "Spin–orbit coupling, which is left out, splits a partly filled f shell, and may change this gap markedly.", "Coordinates of k are in the reciprocal axes of the conventional cell.", "The remaining notes are on the crystal's structure and ground state.", "r²SCAN puts Eu's filled 4f levels too high, which narrows the gap of a compound of divalent Eu or closes it, and its volume can be 5% too small. It also binds trivalent Eu too weakly, by about 0.6 eV for each Eu atom beyond its usual error, in our test against measurement.", "r²SCAN can choose the wrong magnetic order, or give one to a crystal that really has none."], "caution": "The crystal's structure or ground state is in some doubt; see the notes after the results.", "structure": {"cell": {"a": 7.163, "b": 5.852, "c": 18.203, "beta": 92.39}, "sites": [["K", "2e", 0.0239, 0.25, 0.25], ["K", "2e", 0.2908, 0.25, 0.683], ["K", "2e", 0.299, 0.25, 0.494], ["K", "2e", 0.6293, 0.25, 0.8037], ["K", "2e", 0.768, 0.25, 0.0103], ["Eu", "2e", 0.0963, 0.25, 0.869], ["Eu", "2e", 0.8278, 0.25, 0.6091], ["Si", "2e", 0.2152, 0.25, 0.0772], ["Si", "2e", 0.4647, 0.25, 0.3257], ["Si", "2e", 0.5817, 0.25, 0.1693], ["Si", "2e", 0.8336, 0.25, 0.416], ["O", "2e", 0.1844, 0.25, 0.9883], ["O", "2e", 0.4299, 0.25, 0.2351], ["O", "2e", 0.4472, 0.25, 0.0933], ["O", "2e", 0.6922, 0.25, 0.3399], ["O", "2e", 0.7128, 0.25, 0.4894], ["O", "4f", 0.0461, 0.5187, 0.5921], ["O", "4f", 0.1295, 0.0202, 0.1126], ["O", "4f", 0.2959, 0.5198, 0.8265], ["O", "4f", 0.3791, 0.0173, 0.3557], ["F", "2e", 0.9572, 0.25, 0.7411]], "relaxed_in": "r²SCAN", "starting_structure": "a measured one from the Crystallography Open Database"}, "values": {"band_gap_eV": 3.35, "gap_type": "direct", "valence_top_at": "near k = (0.33, 0, 0)", "conduction_bottom_at": "near k = (0.33, 0, 0)", "least_direct_gap_eV": 3.35, "band_gap_with_spin_orbit_eV": null}, "ground_state": {"method": "r²SCAN", "program": "dft", "energy_above_hull_meV_per_atom": 0, "band_gap_eV": 0.54, "magnetic_order": "ferromagnetic", "kind_of_order_is_decided_in_this_method": false}, "notes_on_the_results": {"notes": ["Both edges belong to the majority spin.", "The conduction bands are as low at the zone-boundary point k = (0.5, 0, 0), to within 0.01 eV.", "The remaining notes are on the crystal's structure and ground state.", "Its Eu has a moment of about 6 μB, which marks it as trivalent, or nearly so. The real trivalent ion has no moment in its ground state, since its orbital moment, which is left out here, cancels its spin. r²SCAN also puts its one empty majority-spin 4f level at or just above the Fermi level, which closes any real gap or makes it far too narrow.", "The magnetic order is undecided, since the lowest states are too close to rank with confidence."]}, "run_times": {"this_property": ["HSE06 single point with band energies (50 atoms, 12 k-points, bands at 7 k-points, spin-polarised): 97 s on 32 vCPUs (AMD EPYC)."]}}